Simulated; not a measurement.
{"formula": "SrBi2HfO6", "space_group": "R3", "property": "relaxed structure and formation energy", "method": {"name": "r²SCAN", "program": "dft", "known_error": "On oxides and halides in our tests, it missed measured formation enthalpies by 0.07 eV per atom and volumes by 1% on average. Its competing phases and elements may have used any of our builds. Put on one zero, their energies agreed within 0.13 meV per atom in nine of ten, but about one magnetic run in fifty ended in another state."}, "notes": ["A learned potential took the relaxation's first steps, and DFT finished it. No distortion of lower symmetry was looked for, except any that an order of spins or orbitals brings, so the crystal may be unstable against one.", "The values with spin–orbit coupling rest on a further run, with no atom moved. All the others leave it out. In our tests on four compounds of Pb, formation energies lay 0.12 eV per atom below measured enthalpies on average without the coupling, and 0.03 below with it.", "The hull is built from a list of measured and predicted phases of these elements, in the same method. Most of those were relaxed by a learned potential and then loosely by DFT, which in a few left the potential's cell as it was.", "In our tests the cohesive energies of 22 transition metals missed by 0.4 eV per atom on average, and a compound carries its elements' errors in proportion.", "Without spin–orbit coupling, which lowers free atoms of Tl, Pb, Bi and Po, the cohesive energy is too high.", "A label such as Bi1 counts that element's sites, in the structure's order.", "Our list of phases has no other structure of this formula, so none was compared.", "With spin–orbit coupling a gap in r²SCAN is usually too narrow, so it needn't be nearer the real one than the gap without."], "caution": "Some of these results are doubtful; see the notes after them.", "structure": {"cell": {"a": 6.014, "c": 15.065}, "sites": [["Sr", "3a", 0, 0, 0], ["Bi", "3a", 0, 0, 0.2216], ["Bi", "3a", 0, 0, 0.7212], ["Hf", "3a", 0, 0, 0.5128], ["O", "9b", 0.0681, 0.3282, 0.1224], ["O", "9b", 0.0783, 0.6708, 0.2823]], "relaxed_in": "r²SCAN", "before_relaxation": {"source": "a calculated one from the Alexandria database", "space_group": "R3", "cell": {"a": 6.01, "c": 15.368}, "sites": [["Sr", "3a", 0, 0, 0], ["Bi", "3a", 0, 0, 0.22], ["Bi", "3a", 0, 0, 0.7206], ["Hf", "3a", 0, 0, 0.5119], ["O", "9b", 0.0575, 0.3349, 0.1197], ["O", "9b", 0.0759, 0.6752, 0.2782]]}}, "values": {"formation_energy_eV_per_atom": -2.365, "energy_above_hull_meV_per_atom": 103, "cohesive_energy_eV_per_atom": 5.34, "band_gap_eV": 3.49, "gap_is_direct": false, "least_direct_gap_eV": 3.57, "density_g_per_cm3": 8.23, "volume_Å3_per_atom": 15.73, "magnetic_order": "none", "formation_energy_with_spin_orbit_eV_per_atom": -2.271, "band_gap_with_spin_orbit_eV": 2.83, "least_direct_gap_with_spin_orbit_eV": 2.86, "dimensions_of_bonding": 3, "is_polar": true, "nearest_neighbours_Å": {"Hf–O": 2.04, "Bi–O": 2.22, "Sr–O": 2.41}, "neighbours": {"Sr": "6 O (3 at 2.41 and 3 at 2.58 Å) [SrO₆ octahedron, angles 75 to 110°]", "Bi1": "6 O (3 at 2.34 and 3 at 2.43 Å)", "Bi2": "6 O (3 at 2.22 and 3 at 2.64 Å)", "Hf": "6 O (3 at 2.04 and 3 at 2.19 Å) [HfO₆ octahedron, angles 75 to 104°]", "O1": "1 Hf at 2.04 Å, 2 Bi at 2.34 and 2.64 Å and 1 Sr at 2.58 Å", "O2": "1 Hf at 2.19 Å, 2 Bi at 2.22 and 2.43 Å and 1 Sr at 2.41 Å"}, "shortest_distances_of_other_pairs_Å": {"Bi–Hf": 3.14, "Sr–Bi": 3.34}, "lowest_mixture_of_other_formulas": [{"formula": "Bi2O3", "space_group": "P2_1/c", "share_of_atoms": 0.5, "formation_energy_eV_per_atom": -1.284, "structure_is_from": "the Materials Project"}, {"formula": "SrHfO3", "space_group": "Pnma", "share_of_atoms": 0.5, "formation_energy_eV_per_atom": -3.652, "structure_is_from": "the Materials Project"}], "energy_above_that_mixture_meV_per_atom": 103}, "notes_on_the_results": {"notes": ["In a separate calculation of its elastic constants at 0 K, a strain lowered the structure's energy, so it came out mechanically unstable. These values are for it undistorted.", "Through its 6 O, Sr shares a face with 1 Bi, edges with 3 Bi, and corners with 3 Bi and 6 Hf. Through its 6 O, Bi1 shares a face with 1 Sr, edges with 3 Hf, and corners with 3 Sr and 6 Bi (Bi–O–Bi 119 to 134°). Through its 6 O, Bi2 shares a face with 1 Hf, edges with 3 Sr, and corners with 6 Bi (Bi–O–Bi 119 to 134°) and 3 Hf. Through its 6 O, Hf shares a face with 1 Bi, edges with 3 Bi, and corners with 6 Sr and 3 Bi.", "The formation energy is relative to fcc Sr (ferromagnetic in r²SCAN, unlike the real metal; the moments lower that metal by about 8 meV per Sr atom), rhombohedral Bi, hcp Hf and O₂ molecules.", "No moments survive from a start with parallel spins.", "The band gap is indirect, from a point near k = (0.65, −0.41, 0.61) to the zone-boundary point k = (0, 0.5, 1). At their nearest, the two edges' k-points lie 0.30 Å⁻¹ apart. The least direct gap lies at a point near k = (0.14, 0.38, 1.05). Here k is in the reciprocal axes of the conventional cell.", "Without spin–orbit coupling, a wide gap in r²SCAN of an oxide of Bi is typically within about 10% of the measured edge of absorption."]}, "run_times": {"relaxation_and_ground_state": ["The learned potential PET-MAD, first guess at the structure, which DFT may not use (10 atoms): 16 s on 4 vCPUs (AMD EPYC).", "r²SCAN single point, 3 runs (10 atoms): from 7 s (50 k-points) to 16 s (6×6×6 k-mesh) on 4 vCPUs (AMD EPYC), summing to 35 s.", "r²SCAN relaxation (10 atoms, 4×4×4 k-mesh, 9 steps): 17 s on 4 vCPUs (AMD EPYC).", "r²SCAN single point with band energies, 3 runs (10 atoms, 4×4×4 k-mesh): from 10 s (bands at 15 k-points) to 19 s (bands at 81 k-points) on 4 vCPUs (AMD EPYC), summing to 43 s.", "r²SCAN+SOC single point with band energies, 2 runs (10 atoms, 50 k-points): 7 s (bands at 12 k-points) and 17 s (with a search for the band edges over many further k-points) on 16 vCPUs (AMD EPYC).", "Together these used 14 vCPU-minutes."]}}